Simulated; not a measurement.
{"formula": "K2CO3", "space_group": "P2_1/c", "property": "Bader charges", "method": {"name": "r²SCAN, with Bader's analysis of the density", "program": "our DFT code", "known_error": "In our tests on over 100 crystals, our DFT code's and VASP's mean charges of an element differed by 0.01 e in the median, and by about 0.3 e at most, in perchlorates, where our DFT code's match a calculation with all the electrons."}, "notes": ["A Bader charge is not an oxidation state: in a salt it's usually smaller, and in an alloy it also counts how the atoms share the space.", "Our own script averages the atoms' charges, and gives any maximum of the density on a bond between two like atoms of a non-metal or metalloid to those atoms.", "The remaining notes are on the crystal's structure and ground state.", "The gap in r²SCAN is typically 20 to 30% too narrow, by our tests."], "values": {"mean_charges_e": {"K": 0.87, "C": 2.31, "O": -1.35}, "mean_basin_volumes_Å3": {"K": 19.1, "C": 3.6, "O": 16.9}}, "structure": {"cell": {"a": 5.636, "b": 9.784, "c": 6.839, "beta": 99.38}, "sites": [["K", "4e", 0.2362, 0.2358, 0.4698], ["K", "4e", 0.2595, 0.5824, 0.2955], ["C", "4e", 0.2524, 0.5829, 0.7483], ["O", "4e", 0.0854, 0.6377, 0.8307], ["O", "4e", 0.235, 0.0431, 0.1905], ["O", "4e", 0.4375, 0.6536, 0.7201]], "relaxed_in": "r²SCAN", "starting_structure": "a measured one from the Crystallography Open Database"}, "ground_state": {"method": "r²SCAN", "program": "our DFT code", "energy_above_hull_meV_per_atom": 0, "magnetic_order": "none"}, "run_times": {"this_property": ["Our DFT code, r²SCAN single point with Bader charges (24 atoms, 120 k-points): 18 s on 16 vCPUs (Intel Xeon)."]}}